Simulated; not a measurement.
{"formula": "Cs3RbAu2Bi2", "space_group": "Pm", "property": "effective masses", "method": {"name": "r²SCAN+rVV10 without spin–orbit coupling or phonons, as the bare bands' conductivity masses, averaged over each edge's carriers at 300 K", "program": "The DFT code and BoltzTraP2 26.3.1", "known_error": "In our tests against HSE06 with spin–orbit coupling, r²SCAN's mean masses were 8% off for the electrons of 12 semiconductors and 13% off for the holes of nine, which were mostly too light."}, "notes": ["A carrier's mass is the harmonic mean over directions.", "The distance to the next band is the least at one k-point, among the states within 0.1 eV of the edge."], "caution": "The crystal's structure or ground state is in some doubt; see the notes after the results.", "structure": {"cell": {"a": 6.648, "b": 7.211, "c": 7.422, "beta": 110.99}, "sites": [["Cs", "1a", 0, 0, 0], ["Cs", "1a", 0.3528, 0, 0.6833], ["Cs", "1b", 0.0241, 0.5, 0.2719], ["Rb", "1b", 0.6793, 0.5, 0.5898], ["Au", "2c", 0.5082, 0.251, 0.1429], ["Bi", "1a", 0.7494, 0, 0.4089], ["Bi", "1b", 0.2841, 0.5, 0.865]], "relaxed_in": "r²SCAN+rVV10", "starting_structure": "a calculated one from the Open Quantum Materials Database"}, "values": {"electron_mass_mₑ": 0.31, "electron_masses_by_direction_mₑ": {"along [10−1]": 0.35, "across that direction": 0.29}, "electron_density_of_states_mass_mₑ": 0.3, "effective_density_of_conduction_states_at_300_K_per_cm3": 4.1e+18, "conduction_bottom_at": "Γ", "distance_to_the_next_conduction_band_eV": 0.29, "hole_mass_mₑ": 1.7, "hole_masses_by_direction_mₑ": {"at 15° from a": 1.1, "along b": 2.5, "at 15° from the normal to the ab plane": 2.6}, "hole_density_of_states_mass_mₑ": 1.8, "effective_density_of_valence_states_at_300_K_per_cm3": 5.8e+19, "valence_top_at": "Γ", "distance_to_the_next_valence_band_eV": 0.59}, "ground_state": {"method": "r²SCAN+rVV10", "program": "dft", "energy_above_hull_meV_per_atom": 0, "magnetic_order": "none"}, "notes_on_the_results": {"notes": ["The remaining notes are on the crystal's structure and ground state.", "The crystal's relaxation moved far from the starting structure.", "Spin–orbit coupling narrows the gap in r²SCAN+rVV10 little, if at all. In our tests on such compounds of Pb, Bi or Po, that gap was typically 20 to 30% narrower than HSE06's, which may itself be too wide."]}, "run_times": {"this_property": ["r²SCAN+rVV10 single point with band energies, 6 runs (8 atoms, 36 k-points): from 19 s (bands at 102 k-points) to 52 s (bands at 260 k-points) on 16 vCPUs (Intel Xeon), summing to 3.1 min.", "BoltzTraP2, band interpolation and Boltzmann transport (8 atoms, 5 bands, 669 irreducible k-points): 32 s on 4 vCPUs (AMD EPYC).", "Together these used 52 vCPU-minutes."]}}